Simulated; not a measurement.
{"formula": "Fe6CoAl", "space_group": "P4/mmm", "property": "magnetocrystalline anisotropy and orbital moments", "method": {"name": "r²SCAN with spin–orbit coupling, in the projected form, by second variation, summed by tetrahedra, without the spins' canting", "program": "dft", "known_error": "On 20 ferromagnetic metals in our tests, given their measured structures and orders, it had the measured easy direction for 16 and the anisotropy constant within a factor of two for 10, but another order can reverse its sign. r²SCAN has no unique form for spins that can tilt. On 60 random magnets with small cells, in the DFT code but with smearing, older PAW data and coarser k-meshes, the spin–orbit part in its multicollinear form, which we trust less, differed from the projected form's by a median of 21%, and had the other sign for 6."}, "notes": ["The anisotropy field is 2K/M, the magnetic hardness is √(K/μ₀M²), and the bound on the energy product is for a coercivity as large as that field.", "The anisotropy is for 0 K, and includes the dipolar energy. We haven't tested the orbital moments against measurements.", "An element's sites are numbered as they come in the structure.", "The remaining notes are on the crystal's structure and ground state.", "r²SCAN puts the magnetic metals Cr, Fe and Co too low in energy beside many of their compounds, so one that has been made can seem unstable, most of all where that element is among its competing phases.", "r²SCAN can give a metal moments that are too large, or that the real one lacks, and can choose the wrong order."], "structure": {"cell": {"a": 4.067, "c": 5.734}, "sites": [["Fe", "1a", 0, 0, 0], ["Fe", "1d", 0.5, 0.5, 0.5], ["Fe", "4i", 0, 0.5, 0.2605], ["Co", "1b", 0, 0, 0.5], ["Al", "1c", 0.5, 0.5, 0]], "relaxed_in": "r²SCAN", "starting_structure": "a calculated one from the Open Quantum Materials Database"}, "values": {"anisotropy_constant_MJ_per_m3": 0.22, "anisotropy_energy_meV_per_magnetic_atom": 0.019, "easy_axis": "c", "direction_is_clear_of_the_k_point_error": true, "anisotropy_field_T": 0.26, "magnetic_hardness_parameter": 0.25, "bound_on_the_energy_product_kJ_per_m3": 389, "spin_magnetisation_T": 2.14, "orbital_moments_μB": {"spins along c": {"Fe1": 0.045, "Fe2": 0.048, "Fe3": 0.06, "Co": 0.072}, "spins along a": {"Fe1": 0.052, "Fe2": 0.041, "Fe3": 0.057, "Co": 0.076}}}, "ground_state": {"method": "r²SCAN", "program": "dft", "energy_above_hull_meV_per_atom": 23, "magnetic_order": "ferromagnetic"}, "notes_on_the_results": {"notes": ["Spin–orbit coupling is added to the collinear state by second variation. In r²SCAN the spin moments within atomic spheres are Fe1 2.66, Fe2 2.56, Fe3 2.81, Co 2.00, Al −0.14 μB. The magnetic atoms are taken to be those of Fe1, Fe2, Fe3 and Co.", "The easy axis is c. Spins at right angles to it, along a, cost 0.0187 meV per magnetic atom more, so K = 0.221 MJ/m³, to within about 0.039 from the k-points and how they are summed.", "In meV per magnetic atom, the energy along a less that along c is made of +0.0149 from spin–orbit coupling in second variation with smearing, +0.0066 from removing the smearing and −0.0027 from the dipolar fields between the atoms (without a sample's shape). Half the change in each element's spin–orbit energy is Fe +0.0292, Co −0.0147, Al +0.0001. That splits what two elements cause together equally between them, and would add up to the first part if second order were exact.", "Orbital moments are means over a site's atoms, projected on orthogonalised (Löwdin) atomic orbitals, in second variation, and positive where parallel to the atom's spin.", "The dipolar part is summed over the spin density of the run without spin–orbit coupling. It leaves out each atom's field on itself, taking an atom to be all the points that lie nearest to it. With touching spheres as the atoms, it would be −0.0026 meV per magnetic atom, in place of −0.0027.", "In its projected form, r²SCAN sees the spin density only along the direction that is being tested, so a tilt of the spins away from that direction has no exchange field. Symmetry lets the spins cant when they lie along some of these directions. The projected form leaves out the energy of that canting, which can exceed the whole anisotropy, and reverse its sign.", "The finest k-mesh has 4,536 points. The directions' energies are summed on it by tetrahedra, which have no smearing but converge more slowly with the k-mesh. The density, the spin and orbital moments and the elements' shares have a Gaussian smearing of 0.1 eV. The PAW data and the cutoff, of 561 eV, are the defaults of the DFT code."]}, "run_times": {"this_property": ["r²SCAN single point (8 atoms, 567 k-points, spin-polarised): 48 s on 4 vCPUs (Intel Xeon).", "NumPy and SciPy, dipolar sum over the spin density: 9 s on 4 vCPUs (Intel Xeon).", "r²SCAN single point with force-theorem magnetic anisotropy, continued from the converged state (8 atoms, 567 k-points, 4,536-point k-mesh for the non-self-consistent bands, spin-polarised): 9.3 min on 4 vCPUs (Intel Xeon).", "Together these used 41 vCPU-minutes."]}}